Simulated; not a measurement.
{"formula": "Y2VO4(AsO4)", "space_group": "I-4m2", "property": "dielectric response", "method": {"name": "r²SCAN perturbation theory, at 0 K", "program": "dft", "known_error": "In our tests against measurements, in r²SCAN, electronic permittivities under 5, in transition metals' compounds, were typically 10% off (4 crystals), and static ones under 20 were 4% off (85, mostly measured at room temperature)."}, "notes": ["The indices and the reflectance, at normal incidence, hold well below the gap and above the vibrations, and the polarisability is by Clausius and Mossotti's relation. A single permittivity is a mean over directions, and the single index and the reflectance follow from the mean electronic permittivity. The principal indices are listed lowest first, and the birefringence is their spread.", "Tensors have x along a and y in the plane of a and b, and a Born tensor is that of the atom at its site's listed position, with a row for each direction of the field. An element's sites are numbered in the structure's order.", "The listed frequencies are harmonic, at Γ and transverse, with each degenerate set given once. Stability away from Γ wasn't calculated.", "The static permittivity is for a cell that keeps its shape, so it leaves out any part from a piezoelectric strain.", "The remaining notes are on the crystal's structure and ground state.", "In our tests on thirteen oxides of pentavalent V, the gap in r²SCAN was from 13% narrower than the measured one to 30% wider, and more often wider."], "structure": {"cell": {"a": 7.099, "c": 6.291}, "sites": [["Y", "2a", 0, 0, 0], ["Y", "2c", 0, 0.5, 0.25], ["V", "2b", 0, 0, 0.5], ["As", "2d", 0, 0.5, 0.75], ["O", "8i", 0.1837, 0, 0.6747], ["O", "8i", 0.3187, 0, 0.0765]], "relaxed_in": "r²SCAN", "starting_structure": "a calculated one, made by putting other elements into a structure from the Materials Project or the Crystallography Open Database and relaxing it with the learned potential PET-OMat"}, "values": {"static_permittivity": 10.2, "electronic_permittivity": 3.65, "ionic_permittivity": 6.51, "refractive_index": 1.91, "principal_refractive_indices": [1.854, 1.854, 2.015], "birefringence": 0.16, "reflectance_below_the_gap": 0.098, "electronic_polarisability_Å3_per_formula_unit": 17.7, "static_permittivity_tensor": [[8.97, 0, 0], [0, 8.97, 0], [0, 0, 12.5]], "electronic_permittivity_tensor": [[3.44, 0, 0], [0, 3.44, 0], [0, 0, 4.06]], "born_charges_e": [{"site": "Y1", "mean": 4.06, "tensor": [[3.71, 0, 0], [0, 3.71, 0], [0, 0, 4.76]]}, {"site": "Y2", "mean": 4.36, "tensor": [[4.38, 0, 0], [0, 4.38, 0], [0, 0, 4.32]]}, {"site": "V", "mean": 3.78, "tensor": [[3.24, 0, 0], [0, 3.24, 0], [0, 0, 4.85]]}, {"site": "As", "mean": 3.62, "tensor": [[3.41, 0, 0], [0, 3.41, 0], [0, 0, 4.05]]}, {"site": "O1", "mean": -2.01, "tensor": [[-2.88, 0, -1.11], [0, -0.78, 0], [-1.17, 0, -2.38]]}, {"site": "O2", "mean": -1.94, "tensor": [[-2.61, 0, -0.55], [0, -1.1, 0], [-0.43, 0, -2.12]]}], "infrared_active_frequencies_cm-1": [131, 161, 167, 205, 248, 253, 259, 293, 313, 408, 450, 495, 791, 829, 837, 860], "permittivity_that_each_adds": [0.0, 0.07, 0.0, 2.16, 2.17, 0.0, 0.08, 0.51, 0.14, 0.15, 0.13, 0.02, 0.66, 0.34, 0.06, 0.02], "other_optical_frequencies_cm-1": [91, 191, 248, 344, 388, 470, 874, 912], "highest_polar_longitudinal_frequency_cm-1": 953}, "ground_state": {"method": "r²SCAN", "program": "dft", "energy_above_hull_meV_per_atom": 0, "magnetic_order": "none"}, "notes_on_the_results": {"notes": ["Of the 6.51 that the ions add to the mean permittivity, 2.17 comes from the vibration at 248 cm⁻¹ (kinetic energy 49% Y and 42% O), 2.16 from that at 205 cm⁻¹ (53% Y, 28% O and 10% V) and 0.66 from that at 791 cm⁻¹ (78% O and 12% As). The polar vibrations' mean frequency, weighted by what each adds and taken over inverse squares, is 255 cm⁻¹.", "The lowest optical vibration's kinetic energy is 100% O, and the highest one's 100% O."]}, "run_times": {"this_property": ["r²SCAN DFPT Γ-point phonons, permittivity and Born charges with their ground state (12 atoms, 4×4×4 k-mesh, further k-points of its own for the field's response): 21 s on 16 vCPUs (AMD EPYC)."]}}